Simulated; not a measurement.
{"formula": "C20H24Cl2N8Ru", "space_group": "I4", "property": "refractive index and optical absorption", "method": {"name": "r²SCAN+rVV10 by independent particles, moved to HSE06's gap, without excitons, local fields, phonons or spin–orbit coupling", "program": "dft", "known_error": "In our tests on three crystals of molecules or rare-gas atoms the refractive index was 6 to 9% too high, partly because their relaxed cells are denser than the measured ones."}, "notes": ["If this gap lies between the filled and the empty d levels of Ru, excitations within that shell can absorb light far below it.", "The onsets rest on HSE06's gap, which is too narrow in such crystals, and leave out excitons, which lower a real edge and so take back much of that error, or reverse it. In our two tests, that gap lay 0.3 and 0.4 eV above the measured edge of absorption.", "Coordinates of k are in the reciprocal axes of the conventional cell."], "caution": "Some of these results are doubtful; see the notes after them.", "structure": {"cell": {"a": 11.427, "c": 8.367}, "sites": [["Ru", "2a", 0, 0, -0.0042], ["C", "8c", 0.0089, 0.2923, 0.5192], ["C", "8c", 0.0378, 0.2468, 0.097], ["C", "8c", 0.1148, 0.6677, 0.513], ["C", "8c", 0.1681, 0.1923, 0.9034], ["C", "8c", 0.1974, 0.7168, 0.4098], ["N", "8c", 0.0764, 0.1626, -0.0031], ["N", "8c", 0.0785, 0.3543, 0.1086], ["H", "8c", 0.0164, 0.1986, 0.4962], ["H", "8c", 0.0328, 0.7787, 0.1758], ["H", "8c", 0.0582, 0.3393, 0.427], ["H", "8c", 0.0476, 0.3143, 0.6344], ["H", "8c", 0.125, 0.8002, 0.8231], ["H", "8c", 0.1761, 0.7924, 0.337], ["Cl", "2a", 0, 0, 0.2833], ["Cl", "2a", 0, 0, 0.7123]], "relaxed_in": "r²SCAN+rVV10", "starting_structure": "a measured one from the Crystallography Open Database"}, "values": {"refractive_index_at_long_wavelengths": 1.88, "electronic_permittivity": 3.52, "refractive_index_at_589_nm": 2.0, "refractive_index_at_589_nm_by_polarisation": {"across c": 2.11, "along c": 1.77}, "birefringence_at_long_wavelengths": 0.216, "birefringence_at_589_nm": 0.346, "abbe_number": 5.6, "onset_of_direct_absorption_at_1_per_μm_eV": 2.82, "onset_above_band_gap_eV": 0.0, "onset_of_direct_absorption_at_10_per_μm_eV": 2.85, "direct_absorption_at_589_nm_per_μm": 0, "efficiency_of_an_ideal_solar_cell_0.5_μm_thick_by_direct_absorption_percent": 6.8}, "ground_state": {"method": "r²SCAN+rVV10", "program": "dft", "energy_above_hull_meV_per_atom": 194, "magnetic_order": "none"}, "notes_on_the_results": {"notes": ["Every transition is moved up by 0.89 eV, which makes the least direct gap 2.82 eV, as in HSE06. That is also its band gap.", "The transition across r²SCAN+rVV10's least direct gap, at the zone-boundary point k = (0.5, 0.5, 0), is weak: its Kane energy 2|p|²/m is 0.15 eV, as a mean over polarisations (0.22 across c and 0.00 along c). No transition at that point up to 3.0 eV higher has a mean Kane energy of 1 eV. But absorption is strong just above that gap, so the transition across the least direct gap doesn't describe the edge.", "Some polarisation reaches 1 per μm at 2.82 eV, and at 3.44 eV all of them do, a spread of 0.62 eV. By axis, it is first reached at 2.82 eV across c and 3.44 eV along c.", "Up to 10 eV, the mean ε₂, smoothed by 0.1 eV, has peaks of 3.0 at 3.3 eV, 4.6 at 6.3 eV, 3.3 at 7.2 eV and 2.2 at 9.3 eV.", "Sunlight (AM1.5G) offers 3.0 mA/cm² above the band gap of 2.82 eV, of which a film 500 nm thick on a mirror, with no reflection at its front, absorbs 2.9. With only the radiative loss of a perfect absorber with that gap, a film's efficiency would be 6.8%.", "Spin–orbit coupling, which is left out, narrows the band gap by 0.07 eV, and may move the onsets by as much.", "The remaining notes are on the crystal's structure and ground state.", "Its volume ends 7% smaller and its cell's c ends 9% shorter than in the measured structure from which it began. The calculation leaves out thermal and zero-point expansion.", "In our tests on crystals of molecules, so narrow a gap in r²SCAN+rVV10 was typically 25 to 40% narrower than HSE06's."]}, "run_times": {"this_property": ["HSE06 single point with band energies (55 atoms, 3×3×3 k-mesh, bands at 4 k-points): 60 s on 16 vCPUs (AMD EPYC).", "r²SCAN+rVV10 single point with independent-particle optics (55 atoms, 32 k-points, 16-point k-mesh for the optics, 225 bands, k·p interpolation between the k-points): 34 s on 16 vCPUs (AMD EPYC).", "r²SCAN+rVV10 single point with independent-particle optics (55 atoms, 32 k-points, 1 k-point for the optics, 77 empty bands): 38 s on 16 vCPUs (AMD EPYC).", "Together these used 35 vCPU-minutes."]}}